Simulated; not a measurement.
{"formula": "Li3AuO3", "space_group": "P4_2/mnm", "property": "effective masses", "method": {"name": "r²SCAN without spin–orbit coupling or phonons, as the bare bands' conductivity masses, averaged over each edge's carriers at 300 K", "program": "The DFT code and BoltzTraP2 26.3.1", "known_error": "We have no test on the edges of a gap that may lie between d levels, whose masses depend strongly on the functional."}, "notes": ["A carrier's mass is the harmonic mean over directions.", "The distance to the next band is the least at one k-point, among the states within 0.1 eV of the edge.", "Spin–orbit coupling on its heavy atoms can change the masses markedly.", "Coordinates of k are in the reciprocal axes of the conventional cell.", "The remaining notes are on the crystal's structure and ground state.", "In our tests on compounds of Rh, Ir, Pd, Pt or Au with oxygen or a halogen, the gap in r²SCAN was typically 30 to 50% narrower than HSE06's, which may itself be too wide."], "caution": "Some of these results are doubtful; see the notes after them.", "structure": {"cell": {"a": 9.11, "c": 3.56}, "sites": [["Li", "4f", 0.1674, 0.1674, 0], ["Li", "8i", 0.1411, 0.5917, 0], ["Au", "4f", 0.3819, 0.3819, 0], ["O", "4g", 0.3931, 0.6069, 0], ["O", "8i", 0.1636, 0.381, 0]], "relaxed_in": "r²SCAN", "starting_structure": "a measured one from the Crystallography Open Database"}, "values": {"electron_mass_mₑ": 1.6, "electron_masses_by_direction_mₑ": {"in the ab plane": 1.2, "along c": 5.9}, "electron_density_of_states_mass_mₑ": 2.8, "effective_density_of_conduction_states_at_300_K_per_cm3": 1.2e+20, "conduction_bottom_at": "A", "distance_to_the_next_conduction_band_eV": 0.0, "hole_mass_mₑ": 2.1, "hole_masses_by_direction_mₑ": {"in the ab plane": 1.4, "along c": 14}, "hole_density_of_states_mass_mₑ": 3.9, "effective_density_of_valence_states_at_300_K_per_cm3": 1.9e+20, "valence_top_at": "near k = (0, 0, 0.14)", "distance_to_the_next_valence_band_eV": 0.12}, "ground_state": {"method": "r²SCAN", "program": "dft", "energy_above_hull_meV_per_atom": 0, "magnetic_order": "none"}, "notes_on_the_results": {"notes": ["Two bands meet at the conduction bottom.", "HSE06 puts the valence top at Γ, so the holes' masses may differ from these."]}, "run_times": {"this_property": ["r²SCAN single point with band energies, 5 runs (28 atoms, 32 k-points): from 7 s (bands at 33 k-points) to 25 s (bands at 165 k-points) on 16 vCPUs (AMD EPYC), summing to 1.7 min.", "r²SCAN single point with band energies (28 atoms, 32 k-points, bands at 1 k-point): 10 s on 4 vCPUs (AMD EPYC).", "BoltzTraP2, band interpolation and Boltzmann transport (28 atoms, 11 bands, 402 irreducible k-points): 9 s on 4 vCPUs (AMD EPYC).", "Together these used 28 vCPU-minutes."]}}